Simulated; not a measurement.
{"formula": "SnTe2", "space_group": "I-42d", "property": "Bader charges", "method": {"name": "r²SCAN+rVV10, with Bader's analysis of the density", "program": "our DFT code", "known_error": "In our tests on over 100 crystals, our DFT code's and VASP's mean charges of an element differed by 0.01 e in the median, and by about 0.3 e at most, in perchlorates, where our DFT code's match a calculation with all the electrons."}, "notes": ["A Bader charge is not an oxidation state: in a salt it's usually smaller, and in an alloy it also counts how the atoms share the space.", "Our own script averages the atoms' charges, and gives any maximum of the density on a bond between two like atoms of a non-metal or metalloid to those atoms.", "The values leave out spin–orbit coupling.", "The remaining notes are on the crystal's structure and ground state.", "Without spin–orbit coupling, a narrow gap in r²SCAN+rVV10 of a compound of Sb, Te, Hg or Tl can be too wide as well as too narrow.", "With spin–orbit coupling a gap in r²SCAN+rVV10 is usually too narrow, so it needn't be nearer the real one than the gap without."], "structure": {"cell": {"a": 6.184, "c": 11.783}, "sites": [["Sn", "4a", 0, 0, 0], ["Te", "8d", 0.2852, 0.25, 0.125]], "relaxed_in": "r²SCAN+rVV10", "starting_structure": "a calculated one from the Open Quantum Materials Database"}, "values": {"mean_charges_e": {"Sn": 0.77, "Te": -0.39}, "mean_basin_volumes_Å3": {"Sn": 25.8, "Te": 43.4}}, "ground_state": {"method": "r²SCAN+rVV10", "program": "our DFT code", "energy_above_hull_meV_per_atom": 64, "magnetic_order": "none"}, "notes_on_the_results": {"notes": ["The remaining notes are on the crystal's structure and ground state.", "Another structure of this formula, one built by analogy with a form of SnS₂, in space group P6_3mc, lies 21 meV per atom below the crystal."]}, "run_times": {"this_property": ["Our DFT code, r²SCAN+rVV10 single point with Bader charges (6 atoms, 200 k-points): 20 s on 4 vCPUs (AMD EPYC)."]}}